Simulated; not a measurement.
{"formula": "CsAg2TcBr8", "space_group": "P-1", "property": "relaxed structure and formation energy", "method": {"name": "r²SCAN+rVV10", "program": "dft", "known_error": "On compounds with a large volume per atom in our tests, it missed measured formation enthalpies by 0.06 eV per atom and volumes by 1.7% on average. Its competing phases and elements may have used any of our builds. Put on one zero, their energies agreed within 0.13 meV per atom in nine of ten, but about one magnetic run in fifty ended in another state."}, "notes": ["The hull is built from a list of measured and predicted phases of these elements, in the same method. Most of those were relaxed by a learned potential and then loosely by DFT, which in a few left the potential's cell as it was.", "In our tests the cohesive energies of 22 transition metals missed by 0.4 eV per atom on average, and a compound carries its elements' errors in proportion.", "The density takes Tc's mass number as 98.", "The states at the Fermi level are averaged over about 0.1 eV.", "A label such as Br1 counts that element's sites, in the structure's order.", "The formation energy is relative to bcc Cs, fcc Ag, hcp Tc and solid Br₂.", "Our list of phases has no other structure of this formula, so none was compared.", "Technetium has no stable isotope, so this crystal is radioactive.", "Without a U, r²SCAN+rVV10 can turn an insulating oxide or halide with moments into a metal.", "r²SCAN+rVV10 can give a metal moments that are too large, or that the real one lacks, and can choose the wrong order."], "values": {"formation_energy_eV_per_atom": -0.732, "energy_above_hull_meV_per_atom": 53, "cohesive_energy_eV_per_atom": 2.87, "band_gap_eV": 0.0, "states_at_fermi_level_per_eV_per_atom": 0.32, "unenhanced_sommerfeld_coefficient_mJ_per_K2_per_mol_of_atoms": 0.77, "density_g_per_cm3": 4.78, "volume_Å3_per_atom": 31.4, "magnetic_order": "antiferromagnetic", "kind_of_order_is_decided_in_this_method": true, "net_moment_μB_per_formula_unit": 0.0, "dimensions_of_bonding": 3, "is_polar": false, "nearest_neighbours_Å": {"Tc–Br": 2.51, "Ag–Br": 2.63, "Cs–Br": 3.65}, "neighbours": {"Cs": "12 Br (8 at 3.65 to 3.74 and 4 at 4.29 to 4.40 Å)", "Ag": "5 Br at 2.63 to 2.94 Å [distorted AgBr₅ square pyramid]", "Tc": "6 Br (4 at 2.51 and 2 at 2.54 Å) [TcBr₆ octahedron]", "Br1": "1 Tc at 2.54 Å, 1 Ag at 2.94 Å (Tc–Br–Ag 115°) and 2 Cs at 3.70 and 4.29 Å", "Br2": "1 Tc at 2.51 Å, 1 Ag at 2.69 Å (Tc–Br–Ag 88°) and 1 Cs at 3.65 Å", "Br3": "1 Tc at 2.51 Å, 1 Ag at 2.77 Å (Tc–Br–Ag 86°) and 1 Cs at 4.40 Å", "Br4": "2 Ag at 2.63 and 2.69 Å (91° apart) and 2 Cs at 3.69 and 3.74 Å"}, "shortest_distances_of_other_pairs_Å": {"Ag–Tc": 3.62, "Ag–Ag": 3.78}, "lowest_mixture_of_other_formulas": [{"formula": "Ag2TcBr6", "space_group": "R-3", "share_of_atoms": 0.375, "formation_energy_eV_per_atom": -0.522, "structure_is_from": "our own calculations"}, {"formula": "Cs2TcBr6", "space_group": "Fm-3m", "share_of_atoms": 0.375, "formation_energy_eV_per_atom": -1.366, "structure_is_by_analogy": true}, {"formula": "Ag3Br4", "space_group": "C2/m", "share_of_atoms": 0.194, "formation_energy_eV_per_atom": -0.397, "structure_is_by_analogy": true}, {"formula": "Br2", "share_of_atoms": 0.056}], "energy_above_that_mixture_meV_per_atom": 53}, "structure": {"cell": {"a": 6.581, "b": 6.871, "c": 8.736, "alpha": 74, "beta": 82.91, "gamma": 88.48}, "sites": [["Cs", "1a", 0, 0, 0], ["Ag", "2i", 0.4518, 0.4947, 0.2189], ["Tc", "1g", 0, 0.5, 0.5], ["Br", "2i", 0.1045, 0.5315, 0.7621], ["Br", "2i", 0.2588, 0.7696, 0.3522], ["Br", "2i", 0.2604, 0.2273, 0.4943], ["Br", "2i", 0.4878, 0.2168, 0.0628]], "relaxed_in": "r²SCAN+rVV10", "before_relaxation": {"source": "a calculated one from the Alexandria database", "space_group": "P-1", "cell": {"a": 6.764, "b": 7.182, "c": 9.176, "alpha": 77.09, "beta": 82.99, "gamma": 88.88}, "sites": [["Cs", "1a", 0, 0, 0], ["Ag", "2i", 0.4392, 0.4979, 0.2065], ["Tc", "1g", 0, 0.5, 0.5], ["Br", "2i", 0.1336, 0.5054, 0.7471], ["Br", "2i", 0.2471, 0.7582, 0.3607], ["Br", "2i", 0.2512, 0.2484, 0.4525], ["Br", "2i", 0.4916, 0.2262, 0.045]]}}, "notes_on_the_results": {"notes": ["DFT reaches this structure both by itself and after a learned potential has taken the relaxation's first steps. No distortion of lower symmetry was looked for, except any that an order of spins or orbitals brings, so the crystal may be unstable against one.", "Through its 5 Br, Ag shares edges with 1 Ag and 1 Tc, and a corner with 1 Tc. Through its 6 Br, Tc shares edges with 2 Ag, and corners with 2 Ag. That count leaves out Cs.", "Its Fermi level lies about 0.3 eV below a gap of about 0.7 eV, with 2 holes between them for every 24 atoms."]}, "run_times": {"relaxation_and_ground_state": ["The learned potential PET-MAD, first guess at the structure, which DFT may not use (12 atoms): 14 s on 4 vCPUs (Intel Xeon).", "r²SCAN+rVV10 single point, 36 runs: from 6 s (12 atoms, 75 k-points, light settings) to 77 s (24 atoms, 120 k-points, spin-polarised) on 16 vCPUs, summing to 15 min.", "r²SCAN+rVV10 relaxation, 3 runs (12 atoms, spin-polarised): from 24 s (40 k-points, 5 steps) to 1.7 min (120 k-points, 9 steps) on 16 vCPUs (Intel Xeon), summing to 2.8 min.", "r²SCAN+rVV10 single point with band energies (24 atoms, 120 k-points, bands at 184 k-points, spin-polarised): 2.6 min on 16 vCPUs (Intel Xeon).", "Together these used 5.4 vCPU-hours."]}}